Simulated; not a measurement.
{"formula": "LaAuCd2", "space_group": "Cmcm", "property": "electric field gradients and quadrupole couplings", "method": {"name": "r²SCAN", "program": "dft", "known_error": "These runs use's own PAW data, which differ from the ground state's."}, "notes": ["The gradients are for atoms at rest. Vzz is the tensor's principal value of largest size. A coupling is the size of eQVzz/h, for the isotope's tabulated quadrupole moment Q (Stone, IAEA, INDC(NDS)-0833, 2021).", "Spin–orbit coupling is left out, which can move the gradients at and beside Au. In our tests it moved some heavy elements' by next to nothing, and Bi's in Bi₂Se₃ by over half."], "caution": "Some of these results are doubtful; see the notes after them.", "structure": {"cell": {"a": 4.641, "b": 10.417, "c": 8.019}, "sites": [["La", "4c", 0, 0.0721, 0.25], ["Au", "4c", 0, 0.7775, 0.25], ["Cd", "8f", 0, 0.3637, 0.0564]], "relaxed_in": "r²SCAN", "starting_structure": "a calculated one from the Open Quantum Materials Database"}, "values": {"sites": {"La": {"Vzz_1e21_V_per_m2": 8.96, "asymmetry": 0.08, "isotope": "139La", "quadrupole_coupling_size_MHz": 44.6, "highest_NQR_line_MHz": 9.56}, "Au": {"Vzz_1e21_V_per_m2": 26.8, "asymmetry": 0.06, "Vzz_axis": "along b (towards a neighbouring La)", "isotope": "197Au", "quadrupole_coupling_size_MHz": 355, "highest_NQR_line_MHz": 177}, "Cd": {"Vzz_1e21_V_per_m2": -4.18, "asymmetry": 0.11}}}, "ground_state": {"method": "r²SCAN", "program": "dft", "energy_above_hull_meV_per_atom": 0, "magnetic_order": "none"}, "notes_on_the_results": {"notes": ["By Löwdin's projections in the DFT code, Au's d orbitals hold 9.68 electrons, and dxy + dx²−y² − (dxz + dyz)/2 − dz² is +0.04, with z along the axis of Vzz. These counts move charge from anions to cations, so they compare only between sites with like neighbours, and to about 0.03 electron. A positive imbalance makes Vzz more positive, but uneven p orbitals, which aren't counted, often outweigh it.", "The gradient at Au is less sure than the known error says. Those of linear gold(I) were 11 to 38% too small, and those of square-planar gold(III) up to 1.9 mm/s off, most of all where the measured one is near zero.", "At La and Cd, a coarser mesh of k-points may change the gradient by up to a quarter, or by 0.04 × 10²¹ V/m² where it is small."]}, "run_times": {"this_property": ["r²SCAN single point with electric field gradients (8 atoms, 1,920 k-points): 2.2 min on 4 vCPUs (Intel Xeon).", "r²SCAN single point with electric field gradients on a coarser k-mesh as a check (8 atoms, 960 k-points): 84 s on 4 vCPUs (Intel Xeon).", "r²SCAN single point (8 atoms, 480 k-points): 65 s on 4 vCPUs (Intel Xeon).", "Together these used 19 vCPU-minutes."]}}